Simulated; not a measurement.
{"material": "amorphous SiO₂/largely crystalline HfO₂ with an oxide layer of 50% Ac and 50% P", "family": "dipole layers between amorphous silica and largely crystalline hafnia", "design": {"dopant": "P", "codopant": "Ac", "share": 50}, "added_cations_1e14_per_cm2": {"Ac": 3.63, "P": 3.63}, "method": "Learned potentials made this structure. NEP89 quenched the two films, and PET-MAD relaxed them, and then, with every mass set to 25 u, melted the middle of the stack at 5000 K, held it at 3200 K for 4.5 ps, cooled it to 1400 K in 9 ps and then to 100 K, and relaxed it. r²SCAN at 500 eV (PAW, Γ point, dipole correction) then relaxed it for up to 12 steps, towards 0.12 eV/Å. Atoms tagged 0 stayed where the potentials put them, and those tagged 2 moved as one body. The undoped stacks' and crystalline oxides' values were calculated beforehand in the DFT code, with the same PAW files. A threshold shift is the vacuum step of a blank, which is the same stack with a layer of HfO₂, less this stack's. In trials with P alone, no chain of bonds joined the silica to the hafnia in 3 of 16 cells. The shift of such a cell is that of two separate faces with the oxide between them, and not of a bonded gate stack.", "check_against_measurements": "This method missed its check: for six elements, differences between mean shifts were 0.32 V off, where 0.25 was allowed and predicting no change gives 0.44. That supports a large change's direction, and not its size. The other quantities are unchecked. No measured shift was compared for Ac. No measured shift was compared for P.", "limits": "There is no silicon channel, gate metal or fixed charge, and the layer was put at the interface by hand. The potentials have no explicit long-range electrostatics. PET-MAD's energies favour large dipoles more than r²SCAN's do, so it probably exaggerates differences between layers. The slab's free faces can set its gap. The melt's height is fixed by an assumed volume for each oxide, which the added thickness mostly repeats.", "note": "This is one small glass. Its step scatters from glass to glass by 0.6 to 1.2 V, depending on the layer, so only the mean of many is a prediction. A state's shares are as the DFT code divides it among the atoms, and another division would give other shares.", "zero_of_the_shifts": "The blank only adds HfO₂ to HfO₂, which should shift nothing, yet its vacuum step lies 0.26 ± 0.05 V from that of the stack with no layer, for an unknown cause. So the zero of these shifts is unsure by about that much, and those from the blank were mostly more negative than the measured ones.", "threshold_shift_of_all_cells_V": {"mean": -0.328, "standard_error": 0.091, "cells": 127, "mean_from_the_stack_with_no_layer": -0.067}, "r2SCAN": {"vacuum_step_hafnia_less_silica_eV": -1.154, "slab_gap_eV": 4.266, "highest_filled_state_shares": {"Si": 0.0, "O": 0.96, "Hf": 0.02, "P": 0.01, "Ac": 0.01}, "lowest_empty_state_shares": {"Si": 0.0, "O": 0.42, "Hf": 0.53, "P": 0.0, "Ac": 0.04}, "threshold_shift_V": -0.624, "largest_force_left_eV_per_angstrom": 0.07, "dopants": {"Ac": {"effective_coordination_number": 5.45, "oxygen_bond_angstrom": 2.521, "share_of_its_oxygens_on_Si": 0.22, "share_of_its_oxygens_on_Hf": 0.39}, "P": {"effective_coordination_number": 3.93, "oxygen_bond_angstrom": 1.54, "share_of_its_oxygens_on_Si": 0.12, "share_of_its_oxygens_on_Hf": 0.31}}, "Si_O_Si_bridges": 46, "oxygens_on_one_Si": 4, "O_O_bonds": 0}, "structure_from_the_learned_potentials": {"cell_angstrom": [10.5, 10.5, 30.0], "elements": "Si O O Si O O O O O O O O O O Si O O O O Si O Si O Si O O O Si O O Si O Si Si O O O O O Si O O Si Si Si Si Si O O O O O O Si Si O O O Si Si Si Si O O O O O O Si Si O O O O O Hf O O Hf Hf O O O Hf Hf O Hf O Hf O O Hf O O O O O O O O O O Hf Hf O Hf O Hf Hf Hf O O Hf O O O O O O O O Hf O O O O O O Hf O O Hf O Hf Hf O Hf O Hf Hf Hf O O O O P P O P O O O Ac O O O O Ac O O P Ac O O O Ac O O", "tags": "011000001100101101111111010100100110011011101011111001101100001100000110122221121212221222111222221221211121111121112211121121211222111122212122111111111111111111111111", "positions_angstrom": [[5.218, 5.362, 7.905], [1.204, 6.123, 11.627], [8.471, 3.808, 9.223], [4.324, 3.213, 6.016], [1.137, 1.319, 5.832], [6.629, 0.207, 6.034], [0.399, 10.289, 7.986], [4.559, 6.758, 7.346], [3.132, 3.016, 9.988], [2.456, 1.982, 12.31], [2.836, 3.386, 5.374], [2.194, 7.564, 6.562], [0.868, 8.124, 9.82], [7.838, 1.337, 8.151], [1.628, 2.89, 9.325], [9.616, 6.137, 9.99], [4.456, 1.588, 6.145], [9.114, 9.302, 9.801], [6.158, 4.352, 11.816], [8.882, 1.494, 12.074], [5.314, 5.384, 9.5], [4.327, 9.909, 9.342], [3.605, 0.476, 10.316], [6.3, 2.766, 11.665], [0.028, 6.51, 5.413], [1.077, 10.269, 12.362], [10.154, 7.907, 7.567], [0.174, 7.048, 10.841], [5.563, 3.87, 5.14], [4.366, 4.037, 7.438], [1.07, 1.264, 11.849], [4.326, 9.26, 6.193], [7.028, 4.199, 5.842], [9.703, 4.834, 9.02], [9.83, 7.943, 11.942], [3.38, 8.829, 8.558], [7.637, 2.713, 6.05], [5.27, 9.032, 10.297], [4.899, 2.075, 12.007], [1.472, 2.885, 6.11], [3.652, 5.23, 11.614], [7.323, 8.685, 11.733], [5.776, 8.373, 11.656], [0.607, 7.782, 6.244], [2.486, 5.82, 12.569], [0.201, 0.11, 6.364], [8.815, 9.114, 11.409], [1.587, 1.745, 18.948], [10.305, 2.08, 12.598], [7.539, 2.245, 12.595], [5.682, 6.797, 11.656], [1.792, 2.91, 7.702], [9.182, 0.542, 6.053], [5.166, 5.41, 11.103], [7.947, 2.3, 9.409], [9.522, 5.233, 7.463], [6.494, 2.394, 10.1], [1.033, 1.625, 10.211], [10.381, 8.952, 8.799], [7.81, 1.194, 6.55], [5.103, 0.162, 6.586], [3.623, 8.076, 7.132], [0.589, 4.13, 9.499], [8.906, 1.582, 10.47], [5.194, 0.178, 8.194], [0.514, 9.245, 5.529], [6.644, 5.122, 7.137], [0.252, 3.848, 5.637], [9.777, 5.136, 5.876], [3.563, 1.896, 11.117], [2.15, 4.841, 13.768], [8.309, 4.967, 5.154], [3.932, 1.949, 20.301], [5.451, 8.512, 23.035], [5.452, 5.793, 22.851], [1.954, 7.047, 24.433], [1.953, 5.794, 22.851], [0.262, 7.141, 20.821], [8.864, 6.015, 20.695], [5.449, 1.792, 24.424], [3.746, 10.206, 17.522], [3.699, 0.499, 24.789], [3.755, 9.972, 21.156], [7.2, 9.63, 23.321], [0.201, 4.385, 23.339], [1.948, 3.267, 23.042], [3.987, 8.791, 19.196], [7.197, 2.939, 24.859], [8.948, 1.792, 24.427], [8.95, 3.27, 23.046], [7.223, 9.901, 21.23], [0.228, 3.295, 19.637], [3.888, 2.675, 17.3], [7.2, 8.194, 24.855], [1.944, 0.543, 22.838], [8.955, 5.798, 22.857], [8.947, 0.545, 22.838], [1.953, 8.514, 23.035], [5.696, 7.5, 18.935], [0.198, 2.938, 24.86], [5.449, 0.541, 22.837], [5.198, 4.807, 18.997], [3.7, 4.382, 23.331], [1.925, 0.568, 20.751], [0.095, 4.615, 21.189], [5.517, 5.933, 20.688], [3.702, 8.195, 24.854], [1.954, 6.001, 20.706], [3.689, 3.528, 19.091], [1.873, 0.351, 17.464], [7.194, 7.231, 20.944], [3.733, 4.703, 21.185], [5.451, 7.046, 24.434], [9.237, 2.429, 18.388], [3.491, 7.59, 17.51], [2.046, 9.578, 19.376], [7.197, 0.497, 24.794], [3.704, 5.75, 24.806], [2.782, 5.316, 17.028], [3.581, 7.195, 20.461], [9.024, 9.994, 19.367], [3.702, 9.63, 23.317], [7.198, 4.766, 21.172], [1.386, 6.888, 18.56], [7.202, 5.751, 24.811], [0.522, 9.448, 17.403], [8.952, 8.516, 23.043], [0.091, 1.885, 20.991], [8.825, 0.821, 20.793], [5.451, 3.266, 23.04], [0.209, 5.751, 24.814], [1.947, 1.792, 24.426], [7.177, 1.865, 20.418], [5.536, 0.857, 20.845], [7.339, 8.694, 19.478], [8.901, 7.431, 19.091], [0.202, 9.632, 23.319], [0.196, 0.497, 24.794], [8.954, 7.049, 24.439], [0.097, 8.617, 19.292], [7.2, 4.384, 23.336], [0.3, 9.853, 21.156], [3.698, 2.94, 24.855], [0.206, 8.195, 24.853], [7.496, 3.962, 17.149], [2.199, 6.756, 17.219], [7.52, 8.999, 15.943], [5.617, 10.126, 19.246], [8.89, 3.803, 17.682], [8.92, 10.41, 12.387], [4.647, 7.077, 14.799], [1.892, 4.396, 19.35], [5.582, 6.086, 16.833], [1.466, 1.112, 15.7], [7.398, 9.448, 17.454], [2.876, 7.367, 13.061], [6.412, 9.886, 15.314], [5.686, 0.868, 17.016], [3.181, 9.194, 14.702], [7.219, 7.498, 15.954], [3.942, 8.121, 13.976], [0.678, 9.311, 14.541], [8.875, 9.288, 15.331], [9.218, 4.73, 18.963], [10.049, 4.037, 16.696], [1.708, 3.556, 15.583], [1.414, 7.164, 16.005], [4.905, 8.851, 12.955]]}, "structure_after_r2SCAN": {"cell_angstrom": [10.5, 10.5, 30.0], "elements": "Si O O Si O O O O O O O O O O Si O O O O Si O Si O Si O O O Si O O Si O Si Si O O O O O Si O O Si Si Si Si Si O O O O O O Si Si O O O Si Si Si Si O O O O O O Si Si O O O O O Hf O O Hf Hf O O O Hf Hf O Hf O Hf O O Hf O O O O O O O O O O Hf Hf O Hf O Hf Hf Hf O O Hf O O O O O O O O Hf O O O O O O Hf O O Hf O Hf Hf O Hf O Hf Hf Hf O O O O P P O P O O O Ac O O O O Ac O O P Ac O O O Ac O O", "tags": "011000001100101101111111010100100110011011101011111001101100001100000110122221121212221222111222221221211121111121112211121121211222111122212122111111111111111111111111", "positions_angstrom": [[5.218, 5.362, 7.905], [1.016, 6.104, 11.699], [8.777, 3.671, 9.268], [4.324, 3.213, 6.016], [1.137, 1.319, 5.832], [6.629, 0.207, 6.034], [0.399, 10.289, 7.986], [4.559, 6.758, 7.346], [3.183, 3.048, 9.987], [2.389, 1.953, 12.222], [2.836, 3.386, 5.374], [2.194, 7.564, 6.562], [0.838, 8.078, 9.812], [7.838, 1.337, 8.151], [1.687, 3.082, 9.298], [9.514, 6.158, 9.995], [4.456, 1.588, 6.145], [9.137, 9.339, 9.807], [5.839, 4.353, 11.904], [8.8, 1.519, 12.123], [5.436, 5.39, 9.476], [4.319, 9.906, 9.316], [3.521, 0.45, 10.245], [6.223, 2.823, 11.622], [0.028, 6.51, 5.413], [0.88, 10.334, 11.933], [10.154, 7.907, 7.567], [0.077, 7.066, 10.846], [5.563, 3.87, 5.14], [4.366, 4.037, 7.438], [0.952, 1.38, 11.68], [4.326, 9.26, 6.193], [7.028, 4.199, 5.842], [9.795, 4.891, 9.014], [9.784, 7.997, 11.95], [3.38, 8.829, 8.558], [7.637, 2.713, 6.05], [5.33, 9.021, 10.173], [4.908, 1.945, 11.902], [1.472, 2.885, 6.11], [3.543, 5.639, 11.246], [7.328, 8.828, 11.692], [5.817, 8.421, 11.562], [0.607, 7.782, 6.244], [2.466, 5.994, 12.403], [0.201, 0.11, 6.364], [8.837, 9.232, 11.429], [1.676, 1.845, 18.47], [10.231, 2.187, 12.514], [7.468, 2.347, 12.579], [5.823, 6.834, 11.622], [1.792, 2.91, 7.702], [9.182, 0.542, 6.053], [5.128, 5.528, 11.045], [7.992, 2.286, 9.418], [9.522, 5.233, 7.463], [6.543, 2.633, 10.049], [0.9, 1.912, 10.111], [10.381, 8.952, 8.799], [7.81, 1.194, 6.55], [5.103, 0.162, 6.586], [3.623, 8.076, 7.132], [0.819, 4.456, 9.398], [8.744, 1.405, 10.52], [5.194, 0.178, 8.194], [0.514, 9.245, 5.529], [6.644, 5.122, 7.137], [0.252, 3.848, 5.637], [9.777, 5.136, 5.876], [3.53, 1.851, 11.067], [2.488, 4.925, 13.555], [8.309, 4.967, 5.154], [4.048, 2.112, 19.818], [5.558, 8.721, 22.575], [5.56, 6.002, 22.39], [2.062, 7.256, 23.972], [2.061, 6.003, 22.39], [0.356, 7.313, 20.411], [8.932, 6.137, 20.248], [5.556, 2.001, 23.964], [3.875, 10.358, 17.157], [3.807, 0.708, 24.328], [3.865, 10.144, 20.699], [7.308, 9.838, 22.861], [0.309, 4.594, 22.878], [2.056, 3.476, 22.582], [4.1, 8.976, 18.761], [7.305, 3.148, 24.398], [9.055, 2.001, 23.966], [9.058, 3.479, 22.585], [7.349, 10.084, 20.774], [0.365, 3.43, 19.209], [4.006, 2.876, 16.82], [7.307, 8.402, 24.394], [2.052, 0.752, 22.377], [9.062, 6.007, 22.396], [9.055, 0.754, 22.377], [2.06, 8.723, 22.574], [5.75, 7.627, 18.535], [0.306, 3.147, 24.399], [5.557, 0.75, 22.376], [5.362, 4.927, 18.588], [3.808, 4.591, 22.87], [2.015, 0.725, 20.286], [0.191, 4.795, 20.716], [5.59, 6.123, 20.236], [3.81, 8.404, 24.393], [2.043, 6.17, 20.252], [3.821, 3.69, 18.627], [1.973, 0.388, 17.04], [7.294, 7.401, 20.518], [3.846, 4.886, 20.742], [5.559, 7.254, 23.973], [9.242, 2.245, 18.371], [3.508, 7.747, 17.104], [2.123, 9.686, 18.961], [7.305, 0.706, 24.333], [3.812, 5.959, 24.345], [2.942, 5.418, 16.73], [3.658, 7.362, 20.033], [9.104, 10.078, 18.906], [3.809, 9.839, 22.857], [7.282, 4.947, 20.749], [1.448, 6.946, 18.176], [7.309, 5.96, 24.351], [0.636, 9.465, 16.961], [9.059, 8.725, 22.583], [0.277, 2.067, 20.602], [8.954, 1.011, 20.276], [5.559, 3.475, 22.579], [0.316, 5.96, 24.354], [2.055, 2.001, 23.965], [7.266, 2.074, 20.129], [5.654, 1.024, 20.386], [7.428, 8.828, 19.045], [8.988, 7.503, 18.651], [0.31, 9.841, 22.859], [0.304, 0.706, 24.334], [9.061, 7.258, 23.979], [0.172, 8.724, 18.861], [7.308, 4.593, 22.876], [0.368, 10.048, 20.694], [3.806, 3.148, 24.394], [0.313, 8.404, 24.392], [7.541, 3.423, 16.807], [2.275, 6.829, 16.847], [7.538, 9.028, 15.502], [5.766, 10.279, 18.81], [8.868, 3.509, 17.496], [8.88, 10.459, 12.525], [4.542, 7.135, 14.436], [2.023, 4.5, 18.963], [5.533, 6.17, 16.411], [1.52, 1.165, 15.322], [7.37, 9.466, 17.004], [2.7, 7.593, 12.852], [6.566, 10.011, 14.811], [5.838, 1.031, 16.519], [3.188, 9.346, 14.533], [7.151, 7.557, 15.423], [3.85, 8.267, 13.74], [0.669, 9.278, 14.227], [8.955, 9.222, 15.034], [9.075, 4.633, 18.608], [10.157, 3.691, 16.664], [1.823, 3.565, 15.289], [1.453, 7.11, 15.626], [4.812, 8.971, 12.717]]}, "run_times": ["melt and quench of 2 cells with the learned potential PET-MAD, 64 runs (168 atoms): 2,144 to 7,727 s each on 4 vCPUs (AMD EPYC, Intel Xeon).", "r²SCAN relaxation, 127 runs (168 atoms): 392 to 2,006 s each on 16 vCPUs (AMD EPYC, Intel Xeon).", "HSE06 single point, 4 runs (168 atoms): 931 to 1,715 s each on 16 vCPUs (AMD EPYC, Intel Xeon)."]}